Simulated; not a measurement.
{"formula": "Cs2KZnF6", "space_group": "Fm-3m", "property": "Bader charges", "method": {"name": "r²SCAN, with Bader's analysis of the density", "program": "our DFT code", "known_error": "In our tests on over 100 crystals, our DFT code's and VASP's mean charges of an element differed by 0.01 e in the median, and by about 0.3 e at most, in perchlorates, where our DFT code's match a calculation with all the electrons."}, "notes": ["A Bader charge is not an oxidation state: in a salt it's usually smaller, and in an alloy it also counts how the atoms share the space.", "Our own script averages the atoms' charges, and gives any maximum of the density on a bond between two like atoms of a non-metal or metalloid to those atoms.", "Electrons between the atoms, as in an electride, count as an atom's unless the density has a maximum there.", "The remaining notes are on the crystal's structure and ground state.", "Without a U, r²SCAN can turn an insulating oxide or halide with moments into a metal.", "r²SCAN can give a metal moments that are too large, or that the real one lacks, and can choose the wrong order."], "caution": "The crystal's structure or ground state is in some doubt; see the notes after the results.", "values": {"mean_charges_e": {"Cs": 0.92, "K": 0.89, "Zn": 1.7, "F": -0.74}, "mean_basin_volumes_Å3": {"Cs": 33.3, "K": 17.7, "Zn": 7.4, "F": 15.1}}, "structure": {"cell": {"a": 9.001}, "sites": [["Cs", "8c", 0.25, 0.25, 0.25], ["K", "4a", 0, 0, 0], ["Zn", "4b", 0.5, 0.5, 0.5], ["F", "24e", 0.2836, 0, 0]], "relaxed_in": "r²SCAN", "starting_structure": "a calculated one from the Alexandria database"}, "ground_state": {"method": "r²SCAN", "program": "our DFT code", "energy_above_hull_meV_per_atom": 0, "magnetic_order": "ferromagnetic", "kind_of_order_is_decided_in_this_method": false}, "notes_on_the_results": {"notes": ["The remaining notes are on the crystal's structure and ground state.", "The magnetic order is undecided, since the lowest states are too close to rank with confidence.", "The Zn ions lie on a symmetry axis and, by a rough count from the net moment, may have their d level partly filled. Uniform strains that split it led to no clearly lower state, but no run started from a Jahn–Teller distortion that alternates from ion to ion. So r²SCAN could have missed a gap that needs such a distortion, or an order of the orbitals or charges."]}, "run_times": {"this_property": ["Our DFT code, r²SCAN single point with Bader charges (10 atoms, 8×8×8 k-mesh, spin-polarised): 42 s on 4 vCPUs (Intel Xeon)."]}}